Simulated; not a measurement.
{"material": "amorphous SiO₂/largely crystalline HfO₂ with an oxide layer of 50% Ce and 50% Ti", "family": "dipole layers between amorphous silica and largely crystalline hafnia", "design": {"dopant": "Ti", "codopant": "Ce", "share": 50}, "added_cations_1e14_per_cm2": {"Ce": 3.63, "Ti": 3.63}, "method": "Learned potentials made this structure. NEP89 quenched the two films, and PET-MAD relaxed them, and then, with every mass set to 25 u, melted the middle of the stack at 5000 K, held it at 3200 K for 4.5 ps, cooled it to 1400 K in 9 ps and then to 100 K, and relaxed it. r²SCAN at 500 eV (PAW, Γ point, dipole correction) then relaxed it for up to 12 steps, towards 0.12 eV/Å. Atoms tagged 0 stayed where the potentials put them, and those tagged 2 moved as one body. The undoped stacks' and crystalline oxides' values were calculated beforehand in the DFT code, with the same PAW files. A threshold shift is the vacuum step of a blank, which is the same stack with a layer of HfO₂, less this stack's.", "check_against_measurements": "This method missed its check: for six elements, differences between mean shifts were 0.32 V off, where 0.25 was allowed and predicting no change gives 0.44. That supports a large change's direction, and not its size. The other quantities are unchecked. No measured shift was compared for Ce. Measured with Ti alone, in other stacks: about +0.25 V for 1 nm of its oxide (Maeng et al., Applied Physics Letters 96, 082905, 2010).", "limits": "There is no silicon channel, gate metal or fixed charge, and the layer was put at the interface by hand. The potentials have no explicit long-range electrostatics. PET-MAD's energies favour large dipoles more than r²SCAN's do, so it probably exaggerates differences between layers. The slab's free faces can set its gap. The melt's height is fixed by an assumed volume for each oxide, which the added thickness mostly repeats.", "note": "This is one small glass. Its step scatters from glass to glass by 0.6 to 1.2 V, depending on the layer, so only the mean of many is a prediction. A state's shares are as the DFT code divides it among the atoms, and another division would give other shares.", "zero_of_the_shifts": "The blank only adds HfO₂ to HfO₂, which should shift nothing, yet its vacuum step lies 0.26 ± 0.05 V from that of the stack with no layer, for an unknown cause. So the zero of these shifts is unsure by about that much, and those from the blank were mostly more negative than the measured ones.", "threshold_shift_of_all_cells_V": {"mean": -0.348, "standard_error": 0.055, "cells": 124, "mean_from_the_stack_with_no_layer": -0.085}, "r2SCAN": {"vacuum_step_hafnia_less_silica_eV": -0.429, "slab_gap_eV": 1.218, "highest_filled_state_shares": {"O": 0.95, "Si": 0.0, "Hf": 0.05, "Ce": 0.0, "Ti": 0.0}, "lowest_empty_state_shares": {"O": 0.06, "Si": 0.0, "Hf": 0.0, "Ce": 0.94, "Ti": 0.0}, "threshold_shift_V": -0.539, "largest_force_left_eV_per_angstrom": 0.107, "dopants": {"Ce": {"effective_coordination_number": 5.48, "oxygen_bond_angstrom": 2.252, "share_of_its_oxygens_on_Si": 0.23, "share_of_its_oxygens_on_Hf": 0.68}, "Ti": {"effective_coordination_number": 4.51, "oxygen_bond_angstrom": 1.887, "share_of_its_oxygens_on_Si": 0.12, "share_of_its_oxygens_on_Hf": 0.62}}, "Si_O_Si_bridges": 42, "oxygens_on_one_Si": 12, "O_O_bonds": 0}, "structure_from_the_learned_potentials": {"cell_angstrom": [10.5, 10.5, 29.0], "elements": "O O O Si O O Si O O Si Si Si O O Si Si O Si O Si O Si Si Si O O Si O Si O O O Si Si O O Si O O Si O O Si O O O O O O O O O O Si O Si Si O O Si O O O O O O O O Si O O O O Hf Hf O O O O O O O O Hf Hf O O Hf O O O Hf O O O O Hf Hf O O O O Hf O Hf O O O Hf O Hf Hf O O O O O Hf Hf Hf O O O Hf Hf O O Hf O Hf O O O Hf O Hf O O O O Hf O Hf O O Ce O Ti O O O O Ce Ti O Ce Ti O O O Ce O O O Ti O O O", "tags": "011011110011110001000010000011011101011110111101000011001110011110001010212112212221211212111111112222111222212212111221122122111222221121122211111111111111111111111111", "positions_angstrom": [[9.99, 1.163, 5.355], [7.044, 0.628, 11.182], [5.462, 9.177, 10.769], [6.334, 0.602, 7.145], [10.058, 7.844, 9.23], [2.911, 3.933, 15.454], [0.762, 5.201, 19.37], [1.11, 8.305, 11.348], [8.33, 4.993, 7.847], [7.31, 4.896, 9.111], [0.12, 1.374, 9.14], [4.398, 8.357, 9.927], [8.158, 9.082, 10.183], [1.023, 2.259, 10.184], [10.016, 8.405, 7.735], [2.273, 7.023, 6.965], [2.165, 5.665, 6.067], [8.627, 7.564, 10.019], [5.89, 4.426, 8.431], [10.462, 2.546, 6.144], [2.137, 4.033, 8.136], [7.879, 7.685, 5.921], [4.018, 1.313, 13.133], [8.198, 4.75, 6.23], [9.816, 9.944, 7.235], [5.176, 10.099, 6.593], [4.969, 8.501, 6.815], [7.59, 0.715, 6.126], [7.034, 4.458, 11.964], [7.466, 6.509, 9.612], [8.616, 7.689, 7.359], [5.567, 4.925, 11.499], [1.774, 1.981, 11.614], [0.474, 6.76, 11.432], [2.608, 6.528, 8.49], [7.712, 4.103, 10.469], [9.007, 10.452, 5.91], [4.646, 2.497, 14.03], [3.286, 4.62, 10.326], [7.842, 0.137, 9.874], [10.445, 4.021, 14.944], [3.49, 7.952, 6.37], [4.091, 5.517, 11.429], [9.341, 7.048, 11.394], [9.11, 1.115, 9.665], [9.882, 8.952, 14.059], [8.546, 9.016, 5.158], [1.399, 3.12, 12.659], [6.987, 0.029, 8.51], [0.841, 7.789, 7.014], [8.214, 6.169, 5.388], [1.482, 3.083, 5.783], [4.125, 7.004, 10.753], [6.192, 9.961, 11.963], [6.249, 7.796, 6.077], [5.566, 3.624, 7.032], [2.187, 5.184, 9.316], [7.662, 5.657, 12.863], [0.843, 10.376, 9.28], [2.477, 4.132, 6.551], [10.492, 2.224, 7.727], [0.64, 6.146, 12.887], [5.116, 0.162, 12.922], [3.052, 9.291, 9.926], [3.402, 1.802, 11.694], [5.664, 2.043, 7.345], [4.088, 3.887, 6.404], [4.992, 8.235, 8.404], [1.605, 9.634, 10.53], [6.736, 4.058, 5.984], [0.936, 5.714, 10.25], [9.41, 3.754, 5.8], [3.563, 0.357, 21.828], [9.701, 9.017, 16.318], [2.151, 5.613, 22.313], [1.194, 4.924, 17.806], [2.678, 0.836, 18.011], [8.772, 2.115, 23.793], [8.774, 9.111, 23.794], [4.61, 9.023, 19.031], [1.036, 0.364, 22.028], [6.287, 3.865, 22.028], [0.714, 9.114, 23.84], [3.334, 7.492, 19.509], [10.068, 0.363, 23.42], [2.826, 0.777, 14.135], [4.394, 5.741, 18.767], [2.152, 9.113, 22.314], [2.611, 8.408, 14.099], [8.773, 5.615, 23.795], [3.511, 3.484, 17.885], [8.364, 3.803, 19.54], [8.656, 4.882, 17.635], [10.449, 0.601, 19.364], [5.875, 1.759, 16.171], [8.157, 2.601, 15.339], [1.781, 4.754, 13.844], [8.517, 0.342, 19.564], [8.815, 7.358, 21.836], [3.522, 9.111, 23.786], [8.816, 0.359, 21.837], [0.713, 2.114, 23.841], [1.204, 9.802, 13.874], [8.707, 2.243, 18.094], [3.066, 5.408, 16.946], [6.288, 0.366, 22.028], [3.562, 3.861, 21.83], [1.034, 3.863, 22.025], [4.815, 7.363, 23.415], [7.668, 5.619, 20.194], [7.403, 9.114, 22.321], [2.15, 2.114, 22.313], [0.018, 3.733, 19.576], [5.961, 2.114, 23.841], [2.344, 9.128, 20.228], [6.958, 7.341, 18.236], [3.97, 9.598, 16.203], [4.815, 0.362, 23.414], [10.068, 3.863, 23.419], [1.018, 2.0, 18.67], [2.395, 2.144, 20.179], [1.037, 7.363, 22.027], [6.288, 7.365, 22.03], [4.414, 3.547, 19.657], [4.815, 3.863, 23.414], [5.962, 5.613, 23.842], [6.995, 3.166, 12.914], [8.526, 7.435, 19.59], [10.237, 6.4, 19.438], [7.402, 2.115, 22.32], [3.52, 2.112, 23.784], [3.522, 5.615, 23.785], [0.715, 5.612, 23.84], [10.067, 7.363, 23.419], [2.126, 5.592, 20.159], [10.254, 5.348, 16.378], [3.564, 7.359, 21.829], [7.7, 2.05, 20.294], [7.68, 9.14, 20.276], [8.812, 3.862, 21.837], [7.402, 5.614, 22.322], [5.962, 9.116, 23.841], [3.614, 0.248, 19.697], [9.434, 7.017, 15.827], [1.632, 6.119, 15.56], [6.424, 5.478, 17.422], [0.901, 2.132, 16.633], [7.654, 1.475, 16.846], [9.111, 0.458, 16.151], [7.285, 8.435, 15.613], [4.969, 1.7, 19.715], [7.095, 8.935, 12.799], [8.283, 7.481, 13.727], [10.063, 2.087, 15.326], [4.348, 6.896, 16.229], [3.414, 1.887, 16.154], [6.402, 3.027, 14.669], [9.338, 8.804, 18.252], [2.395, 7.367, 17.79], [6.305, 3.836, 18.815], [5.863, 8.946, 17.023], [1.154, 9.357, 15.961], [7.157, 0.062, 17.973], [0.177, 1.115, 14.061], [2.849, 8.198, 15.872], [3.344, 5.433, 12.835], [1.434, 0.253, 11.783], [6.13, 4.584, 15.468]]}, "structure_after_r2SCAN": {"cell_angstrom": [10.5, 10.5, 29.0], "elements": "O O O Si O O Si O O Si Si Si O O Si Si O Si O Si O Si Si Si O O Si O Si O O O Si Si O O Si O O Si O O Si O O O O O O O O O O Si O Si Si O O Si O O O O O O O O Si O O O O Hf Hf O O O O O O O O Hf Hf O O Hf O O O Hf O O O O Hf Hf O O O O Hf O Hf O O O Hf O Hf Hf O O O O O Hf Hf Hf O O O Hf Hf O O Hf O Hf O O O Hf O Hf O O O O Hf O Hf O O Ce O Ti O O O O Ce Ti O Ce Ti O O O Ce O O O Ti O O O", "tags": "011011110011110001000010000011011101011110111101000011001110011110001010212112212221211212111111112222111222212212111221122122111222221121122211111111111111111111111111", "positions_angstrom": [[9.99, 1.163, 5.355], [7.122, 0.529, 11.237], [5.351, 9.32, 10.694], [6.334, 0.602, 7.145], [10.075, 7.785, 9.21], [2.935, 3.803, 15.353], [0.829, 4.961, 19.249], [1.104, 8.235, 11.349], [8.33, 4.993, 7.847], [7.31, 4.896, 9.111], [0.12, 1.34, 9.119], [4.372, 8.358, 9.899], [8.18, 9.048, 10.12], [1.096, 2.175, 10.136], [10.016, 8.405, 7.735], [2.273, 7.023, 6.965], [2.165, 5.665, 6.067], [8.635, 7.529, 9.988], [5.89, 4.426, 8.431], [10.462, 2.546, 6.144], [2.137, 4.033, 8.136], [7.879, 7.685, 5.921], [4.06, 1.169, 13.095], [8.198, 4.75, 6.23], [9.816, 9.944, 7.235], [5.176, 10.099, 6.593], [4.969, 8.501, 6.815], [7.59, 0.715, 6.126], [7.068, 4.341, 11.927], [7.448, 6.495, 9.61], [8.616, 7.689, 7.359], [5.639, 4.97, 11.51], [1.848, 1.86, 11.557], [0.474, 6.686, 11.416], [2.608, 6.528, 8.49], [7.728, 4.044, 10.422], [9.007, 10.452, 5.91], [4.636, 2.368, 14.006], [3.365, 4.636, 10.286], [7.857, 0.112, 9.867], [10.485, 3.878, 14.863], [3.49, 7.952, 6.37], [4.152, 5.523, 11.408], [9.342, 6.983, 11.355], [9.11, 1.113, 9.655], [9.909, 8.789, 13.884], [8.546, 9.016, 5.158], [1.502, 3.006, 12.603], [6.987, 0.029, 8.51], [0.841, 7.789, 7.014], [8.214, 6.169, 5.388], [1.482, 3.083, 5.783], [4.188, 7.02, 10.77], [6.204, 9.862, 11.934], [6.249, 7.796, 6.077], [5.566, 3.624, 7.032], [2.219, 5.173, 9.307], [7.83, 5.427, 12.855], [0.776, 10.304, 9.254], [2.477, 4.132, 6.551], [10.492, 2.224, 7.727], [0.623, 6.047, 12.861], [5.217, 0.062, 12.99], [2.968, 9.184, 9.814], [3.478, 1.642, 11.64], [5.664, 2.043, 7.345], [4.088, 3.887, 6.404], [4.992, 8.235, 8.404], [1.564, 9.551, 10.477], [6.736, 4.058, 5.984], [0.956, 5.65, 10.242], [9.41, 3.754, 5.8], [3.609, 0.099, 21.702], [9.629, 8.843, 16.216], [2.196, 5.356, 22.186], [1.251, 4.717, 17.683], [2.733, 0.639, 17.89], [8.817, 1.857, 23.666], [8.819, 8.853, 23.667], [4.674, 8.801, 18.908], [1.081, 0.106, 21.901], [6.332, 3.607, 21.902], [0.759, 8.857, 23.713], [3.408, 7.263, 19.415], [10.113, 0.105, 23.294], [2.86, 0.61, 14.063], [4.484, 5.543, 18.674], [2.197, 8.856, 22.187], [2.692, 8.27, 14.003], [8.818, 5.357, 23.669], [3.6, 3.306, 17.763], [8.447, 3.551, 19.461], [8.713, 4.688, 17.547], [10.502, 0.397, 19.228], [5.919, 1.622, 16.099], [8.191, 2.41, 15.2], [1.822, 4.65, 13.771], [8.58, 0.072, 19.454], [8.86, 7.1, 21.709], [3.567, 8.854, 23.66], [8.861, 0.101, 21.71], [0.759, 1.857, 23.714], [1.23, 9.624, 13.8], [8.777, 2.078, 17.961], [3.122, 5.24, 16.841], [6.333, 0.108, 21.901], [3.608, 3.603, 21.703], [1.08, 3.606, 21.898], [4.861, 7.106, 23.288], [7.676, 5.386, 20.03], [7.449, 8.857, 22.194], [2.195, 1.857, 22.186], [0.092, 3.494, 19.457], [6.007, 1.856, 23.715], [2.4, 8.89, 20.1], [7.055, 7.14, 18.012], [4.024, 9.435, 16.128], [4.86, 0.105, 23.287], [10.113, 3.605, 23.292], [1.068, 1.784, 18.53], [2.461, 1.937, 20.04], [1.082, 7.105, 21.9], [6.334, 7.107, 21.903], [4.417, 3.265, 19.594], [4.861, 3.606, 23.287], [6.007, 5.355, 23.715], [6.925, 3.009, 12.804], [8.576, 7.187, 19.457], [10.293, 6.147, 19.362], [7.447, 1.857, 22.193], [3.566, 1.854, 23.657], [3.568, 5.357, 23.658], [0.76, 5.355, 23.713], [10.113, 7.105, 23.292], [2.201, 5.322, 20.033], [10.286, 5.195, 16.286], [3.61, 7.102, 21.702], [7.78, 1.789, 20.167], [7.721, 8.877, 20.143], [8.858, 3.604, 21.71], [7.448, 5.357, 22.195], [6.007, 8.858, 23.714], [3.657, -0.001, 19.574], [9.432, 6.82, 15.669], [1.676, 5.99, 15.486], [6.461, 5.191, 17.446], [0.988, 1.967, 16.504], [7.717, 1.295, 16.739], [9.222, 0.334, 16.086], [7.571, 8.605, 15.556], [5.014, 1.444, 19.629], [6.995, 8.665, 12.647], [8.325, 7.343, 13.632], [10.118, 1.934, 15.217], [4.41, 6.76, 16.127], [3.475, 1.732, 16.061], [6.435, 2.872, 14.593], [9.399, 8.579, 18.152], [2.462, 7.149, 17.71], [6.344, 3.555, 18.778], [5.913, 8.758, 16.91], [1.15, 9.147, 15.822], [7.2, -0.116, 17.867], [0.208, 0.959, 13.948], [2.876, 8.037, 15.77], [3.369, 5.401, 12.794], [1.469, 0.166, 11.722], [6.17, 4.412, 15.409]]}, "run_times": ["melt and quench of 2 cells with the learned potential PET-MAD, 64 runs (168 atoms): 2,435 to 5,540 s each on 4 vCPUs (AMD EPYC, Intel Xeon).", "r²SCAN relaxation, 128 runs (168 atoms): 388 to 6,854 s each on 16 vCPUs (AMD EPYC, Intel Xeon).", "HSE06 single point, 3 runs (168 atoms): 588 to 840 s each on 16 vCPUs (AMD EPYC)."]}